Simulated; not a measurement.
{"formula": "CaLaMgZn", "space_group": "P4mm", "property": "orbital make-up of the electronic states", "method": {"name": "r²SCAN, with Löwdin's projections of the states", "program": "our DFT code", "known_error": "In our tests on 61 crystals, our DFT code and VASP agreed within 0.05 eV on a centre and 1 point on a share nine times in ten, but another choice of orbitals often changes a share by 10 to 60% of itself, and typically moves a centre by 0.1 eV, or by 0.3 for an early metal's d and 0.7 for a metal's p."}, "notes": ["Our DFT code projects the states on free atoms' orbitals, made orthogonal by Löwdin's method, and our own script averages over energy, so counts and shares are approximate.", "A shell's centre is the mean energy of the middle 80% of its filled states, over all its element's atoms, and its marks are the means around their 10% and 90% points. Its count includes its share of the bonds, so a formally empty shell has one too.", "In our tests against measurement (in arXiv:1505.05245 and arXiv:2007.11150), r²SCAN put the d states of Zn and Cd 1.6 to 3.2 eV too high.", "Energies are from the Fermi level, and states are counted down to −12 eV, or −17 for La 5d and Zn 3d. A shell may have gaps between its marks, so its centre is a mean and needn't be a level. Weight in a distant band can pull a mark far out, and the centre too.", "Densities of states are of both spins, and are converged to about 5%, except beside narrow peaks and in dips. Those at the Fermi level are averaged over about 0.1 eV, so beside a steep edge they take in its tail.", "The rest of the states lies in shells that aren't named, such as most elements' outer s, or in no orbital, as between the atoms. Most metals' empty p shells aren't projected on, so their neighbours' counts and shares take in part of that weight.", "The empty d shell of Ca is projected on for the shares, and not for the counts.", "The d shells of Ca and La are wide enough to take in part of the neighbours' states, so their weight in the filled states and at the Fermi level can be too high.", "The f shell of La is empty in the free atom, so its count is mixed in from other states, and its weight in the filled states and at the Fermi level depends much on the projection."], "caution": "The crystal's structure or ground state is in some doubt; see the notes after the results.", "values": {"filled_shells": {"La 5d": {"electrons_per_atom": 2.8, "centre_eV": -1.27, "lower_mark_eV": -3.7, "upper_mark_eV": -0.2}, "La 4f": {"electrons_per_atom": 0.1, "centre_eV": -0.71, "lower_mark_eV": -2.8, "upper_mark_eV": -0.1}, "Zn 3d": {"electrons_per_atom": 10.0, "centre_eV": -7.12, "lower_mark_eV": -7.2, "upper_mark_eV": -7.1}}, "states_at_the_fermi_level_per_eV_per_atom": 0.88, "mean_states_per_eV_per_atom_in_ranges_from_the_fermi_level": {"−1.5 to 0 eV": 0.75, "−0.3 to 0 eV": 0.94, "0 to 0.3 eV": 0.76, "0 to 1.5 eV": 0.77}, "shares_at_the_fermi_level_percent": {"La 5d": 40, "Ca 3d": 18, "La 4f": 4, "the rest": 37}, "states_at_the_fermi_level_per_eV_per_atom_of_its_element": {"Ca 3d": 0.63, "La 5d": 1.43, "La 4f": 0.15, "Zn 3d": 0.011}}, "structure": {"cell": {"a": 3.708, "c": 8.287}, "sites": [["Ca", "1a", 0, 0, 0], ["La", "1a", 0, 0, 0.4396], ["Mg", "1b", 0.5, 0.5, 0.7277], ["Zn", "1b", 0.5, 0.5, 0.2125]], "relaxed_in": "r²SCAN", "starting_structure": "a calculated one from the Alexandria database"}, "ground_state": {"method": "r²SCAN", "program": "our DFT code", "energy_above_hull_meV_per_atom": 35, "magnetic_order": "ferromagnetic", "kind_of_order_is_decided_in_this_method": false}, "notes_on_the_results": {"notes": ["Within 1.5 eV of the Fermi level the density of states, per eV and atom and averaged over about 0.1 eV, is highest (1.06) at the upper end of that range. Within 1.5 eV of the Fermi level it is lowest (0.32) at the lower end of that range.", "The remaining notes are on the crystal's structure and ground state.", "The magnetic order is undecided, since a rougher run with opposed spins, which are slight within the atomic spheres, ended near or below parallel spins and wasn't followed up. DFT often gives a metal weak moments that the real one lacks, so this one's may not be real."]}, "run_times": {"this_property": ["Our DFT code, r²SCAN single point with density of states, 2 runs (4 atoms, 500 k-points, 2,592-point k-mesh for the density of states, spin-polarised): 29 to 30 s each on 16 vCPUs (AMD EPYC).", "Of these, the runs added for the analysis of the shells (methods run: r²SCAN) used 8.0 vCPU-minutes.", "Of these, the runs added for the analysis of the Fermi level (methods run: r²SCAN) used 7.7 vCPU-minutes.", "A calculation may also rest on runs that weren't added for it."]}}